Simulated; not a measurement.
{"formula": "Fe2Ni6Au", "space_group": "C2/m", "property": "Bader charges", "method": {"name": "r²SCAN, with Bader's analysis of the density", "program": "our DFT code", "known_error": "In our tests on over 100 crystals, our DFT code's and VASP's mean charges of an element differed by 0.01 e in the median, and by about 0.3 e at most, in perchlorates, where our DFT code's match a calculation with all the electrons."}, "notes": ["Sites are numbered by element in the order of the structure's list, and are given only where an element's atoms differ by 0.05 e or more.", "A Bader charge is not an oxidation state: in a salt it's usually smaller, and in an alloy it also counts how the atoms share the space.", "Our own script averages the atoms' charges, and gives any maximum of the density on a bond between two like atoms of a non-metal or metalloid to those atoms.", "Electrons between the atoms, as in an electride, count as an atom's unless the density has a maximum there.", "The values leave out spin–orbit coupling.", "The remaining notes are on the crystal's structure and ground state.", "r²SCAN puts the magnetic metals Cr, Fe and Co too low in energy beside many of their compounds, so one that has been made can seem unstable, most of all where that element is among its competing phases.", "r²SCAN can give a metal moments that are too large, or that the real one lacks, and can choose the wrong order."], "structure": {"cell": {"a": 7.995, "b": 3.592, "c": 7.65, "beta": 107.65}, "sites": [["Fe", "4i", 0.3196, 0, 0.762], ["Ni", "4i", 0.0037, 0, 0.344], ["Ni", "4i", 0.3358, 0, 0.4496], ["Ni", "4i", 0.3365, 0, 0.126], ["Au", "2a", 0, 0, 0]], "relaxed_in": "r²SCAN", "starting_structure": "a calculated one from the Alexandria database"}, "values": {"mean_charges_e": {"Fe": 0.58, "Ni": -0.07, "Au": -0.73}, "charges_of_unlike_sites_e": {"Ni1": -0.07, "Ni2": -0.13, "Ni3": -0.01}, "mean_basin_volumes_Å3": {"Fe": 10.3, "Ni": 11.1, "Au": 17.3}}, "ground_state": {"method": "r²SCAN", "program": "our DFT code", "energy_above_hull_meV_per_atom": 93, "magnetic_order": "ferromagnetic"}, "run_times": {"this_property": ["Our DFT code, r²SCAN single point with Bader charges (9 atoms, 960 k-points, spin-polarised): 2.1 min on 16 vCPUs (Intel Xeon)."]}}